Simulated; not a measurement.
{"formula": "KLuBeF6", "space_group": "P2_1/m", "property": "orbital make-up of the electronic states", "method": {"name": "r²SCAN, with Löwdin's projections of the states", "program": "our DFT code", "known_error": "In our tests on 61 crystals, our DFT code and VASP agreed within 0.05 eV on a centre and 1 point on a share nine times in ten, but another choice of orbitals often changes a share by 10 to 60% of itself, and typically moves a centre by 0.1 eV, or by 0.3 for an early metal's d and 0.7 for a metal's p."}, "notes": ["Our DFT code projects the states on free atoms' orbitals, made orthogonal by Löwdin's method, and our own script averages over energy, so counts and shares are approximate.", "A shell's centre is the mean energy of the middle 80% of its filled states, over all its element's atoms, and its marks are the means around their 10% and 90% points. Its count includes its share of the bonds, so a formally empty shell has one too.", "What a shell has below the lowest energy that is counted, as in the 2s bands of N, O and F, is left out, so its count can be short.", "Energies are from the valence-band top, and states are counted down to −12 eV, or −17 for K 3p. A shell may have gaps between its marks, so its centre is a mean and needn't be a level. Weight in a distant band can pull a mark far out, and the centre too.", "The shares of the highest filled and the lowest empty state are means over any states that are degenerate with them. Those within 0.3 eV can differ, since a flatter band nearby can outweigh that state.", "The d shell of Lu is wide enough to take in part of the neighbours' states, so its weight in the filled states can be too high.", "r²SCAN puts Lu's filled 4f levels too high, so their centre is too shallow, and their share of the highest filled states can be too high.", "These states are calculated without spin–orbit coupling, which would split Lu 4f.", "The remaining notes are on the crystal's structure and ground state.", "r²SCAN puts Lu's filled 4f levels above fluorine's 2p band, so a fluoride's gap can be too narrow in r²SCAN. In our tests two Lu fluorides' gaps lay 1.2 to 1.3 eV under those with Y in place of Lu, against 0.2 to 0.3 in HSE06.", "The gap of a halide in r²SCAN is typically 25 to 35% too narrow, by our tests."], "caution": "Some of these results are doubtful; see the notes after them.", "structure": {"cell": {"a": 6.289, "b": 5.725, "c": 6.892, "beta": 112.96}, "sites": [["K", "2e", 0.0695, 0.25, 0.2072], ["Lu", "2e", 0.3873, 0.25, 0.8217], ["Be", "2e", 0.7672, 0.25, 0.5369], ["F", "2e", 0.552, 0.25, 0.5879], ["F", "2e", 0.9891, 0.25, 0.7435], ["F", "4f", 0.2291, 0.5329, 0.5963], ["F", "4f", 0.3221, 0.5017, 0.0379]], "relaxed_in": "r²SCAN", "starting_structure": "a calculated one from the Materials Project"}, "values": {"filled_shells": {"K 3p": {"electrons_per_atom": 6.0, "centre_eV": -9.72, "lower_mark_eV": -9.8, "upper_mark_eV": -9.7}, "Lu 5d": {"electrons_per_atom": 1.0, "centre_eV": -2.82, "lower_mark_eV": -4.0, "upper_mark_eV": -1.6}, "Lu 4f": {"electrons_per_atom": 14.0, "centre_eV": -0.25, "lower_mark_eV": -0.9, "upper_mark_eV": -0.1}, "F 2p": {"electrons_per_atom": 5.6, "centre_eV": -2.03, "lower_mark_eV": -3.8, "upper_mark_eV": -0.8}}, "shares_within_0.3_eV_of_the_valence_band_top_percent": {"Lu 4f": 87, "F 2p": 13}, "shares_within_0.3_eV_of_the_conduction_band_bottom_percent": {"Lu 5d": 11, "F 2p": 2, "the rest": 88}, "shares_of_the_highest_filled_state_percent": {"Lu 4f": 76, "F 2p": 23, "Lu 5d": 1}, "shares_of_the_lowest_empty_state_percent": {"Lu 5d": 8, "the rest": 92}}, "ground_state": {"method": "r²SCAN", "program": "our DFT code", "energy_above_hull_meV_per_atom": 0, "magnetic_order": "none"}, "notes_on_the_results": {"notes": ["The highest energy at which K 3p holds most of the states is −9.66 eV, and the next band begins 5.00 eV above that.", "The rest of the states lies in shells that aren't named, such as most elements' outer s, or in no orbital, as between the atoms. At the conduction-band bottom it is so large that the named shells are a poor description. Most metals' empty p shells aren't projected on, so their neighbours' counts and shares take in part of that weight."]}, "run_times": {"this_property": ["Our DFT code, r²SCAN single point with density of states (18 atoms, 100 k-points, 900-point k-mesh for the density of states): 32 s on 16 vCPUs (AMD EPYC)."]}}